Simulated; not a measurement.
{"formula": "PdSnTe4", "space_group": "P2/m", "property": "Mössbauer parameters", "of": {"nucleus": "119Sn"}, "method": {"name": "r²SCAN+rVV10", "program": "dft", "known_error": "In our tests its isomer shifts missed 27 measured ones by 0.12 mm/s on average, and its splittings were typically a quarter off, and too large for tin(II)."}, "notes": ["The parameters are for atoms at rest. Velocities are for the γ ray of 23.87 keV. The splitting has the sign of eQVzz, for the excited level's tabulated quadrupole moment Q of −132 mb (Stone, IAEA, INDC(NDS)-0833, 2021).", "The isomer shift is against CaSnO₃ or SnO₂, from the density at the nucleus by a straight line that is fitted to the measured shifts of 27 sites. How well it ranks similar crystals hasn't been tested.", "Spin–orbit coupling is left out, which can move the gradients at and beside Sn and Te. In our tests it moved some heavy elements' by next to nothing, and Bi's in Bi₂Se₃ by over half."], "values": {"sites": {"Sn": {"isomer_shift_mm_per_s": 2.25, "quadrupole_splitting_mm_per_s": 0.39, "Vzz_1e21_V_per_m2": -4.44, "asymmetry": 0.67, "Vzz_axis": "at 20° to its shortest bond (to Te)"}}}, "structure": {"cell": {"a": 5.469, "b": 4.167, "c": 7.209, "beta": 89.47}, "sites": [["Pd", "1a", 0, 0, 0], ["Sn", "1f", 0, 0.5, 0.5], ["Te", "2m", 0.2979, 0, 0.6892], ["Te", "2n", 0.2654, 0.5, 0.1424]], "relaxed_in": "r²SCAN+rVV10", "starting_structure": "a calculated one from the Alexandria database"}, "ground_state": {"method": "r²SCAN+rVV10", "program": "dft", "energy_above_hull_meV_per_atom": 23, "magnetic_order": "none"}, "notes_on_the_results": {"notes": ["By Löwdin's projections, Sn's valence shell holds 1.54 s and 2.30 p electrons, of which the p orbital along the axis of Vzz holds 0.79 electrons, and the two across it 0.75 each on average. These counts move charge from anions to cations, so they compare only between sites with like neighbours, and to about 0.03 electron. In our tests an imbalance of under 0.2 electron followed the gradient poorly. In a few test crystals an s electron was worth about +3.6 mm/s of shift, and a p electron −0.4."]}, "run_times": {"this_property": ["r²SCAN+rVV10 single point with electric field gradients, 2 runs (6 atoms): 15 s (1,120 k-points) and 28 s (2,340 k-points) on 16 vCPUs (AMD EPYC).", "r²SCAN+rVV10 single point (6 atoms, 540 k-points): 12 s on 16 vCPUs (AMD EPYC).", "Together these used 15 vCPU-minutes."]}}